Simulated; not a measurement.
{"formula": "Tl6SeO12", "space_group": "R-3", "property": "band gap", "method": {"name": "HSE06, without phonons or spin–orbit coupling, but for the values that name the coupling", "program": "dft", "known_error": "In our tests on 27 semiconductors to which it gave under 1 eV, HSE06 missed the measured gap by 0.2 eV on average."}, "notes": ["The change that spin–orbit coupling makes to the gap is from HSE06 made self-consistent with it.", "The remaining notes are on the crystal's structure and ground state.", "The ground state's two gaps alone don't show whether spin–orbit coupling has inverted the bands."], "caution": "The crystal's structure or ground state is in some doubt; see the notes after the results.", "structure": {"cell": {"a": 9.577, "c": 9.526}, "sites": [["Tl", "18f", 0.0492, 0.262, 0.6532], ["Se", "3a", 0, 0, 0], ["O", "18f", 0.0243, 0.2268, 0.4012], ["O", "18f", 0.0446, 0.1763, 0.893]], "relaxed_in": "r²SCAN", "starting_structure": "a calculated one from the Alexandria database"}, "values": {"band_gap_eV": 0.75, "gap_type": "direct", "valence_top_at": "Γ", "conduction_bottom_at": "Γ", "least_direct_gap_eV": 0.75, "band_gap_with_spin_orbit_eV": 0.74, "least_direct_gap_with_spin_orbit_eV": 0.74}, "ground_state": {"method": "r²SCAN", "program": "dft", "energy_above_hull_meV_per_atom": 13, "band_gap_eV": 0.0, "band_gap_with_spin_orbit_eV": 0.05, "magnetic_order": "none"}, "notes_on_the_results": {"notes": ["The structure was relaxed as a metal's, since r²SCAN leaves it no gap.", "The remaining notes are on the crystal's structure and ground state.", "The ground state's bands, in r²SCAN, touch or overlap only slightly, and that functional can close a real gap."]}, "run_times": {"this_property": ["HSE06 single point with band energies, 6 runs (19 atoms): from 19 s (3×3×3 k-mesh, bands at 3 k-points) to 87 s (81 k-points, bands at 3 k-points) on 16 vCPUs, summing to 4.5 min.", "HSE06+SOC single point with band energies, 2 runs (19 atoms, 54 k-points): 3.6 min (bands at 1 k-point) and 5.6 min (bands at 3 k-points) on 32 vCPUs (Intel Xeon).", "Together these used 6.1 vCPU-hours."]}}